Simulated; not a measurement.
{"formula": "Co8Ge", "space_group": "I4/mmm", "property": "magnetic ground state among collinear orders", "method": {"name": "r²SCAN", "program": "dft", "known_error": "On metals of V to Ni other than oxides and halides in our tests, it told rightly whether a magnet has a net moment or is an antiferromagnet in 82 of 96, made strong magnets' net moments 14% too large on average, and gave moments to 13 of 22 that have no magnetic order. Its competing phases and elements may have used one too. Put on one zero, their energies agreed within 0.13 meV per atom in nine of ten, but about one magnetic run in fifty ended in another state."}, "notes": ["The moments are spins alone, and a site's is that within a sphere whose radius is about 0.4 of its atom's shortest bond.", "A label such as Co1 counts that element's sites, in the structure's order.", "Moments that are too large can reverse the polarisation's sign, as they do in iron.", "r²SCAN puts the magnetic metals Cr, Fe and Co too low in energy beside many of their compounds, so one that has been made can seem unstable, most of all where that element is among its competing phases.", "In our tests r²SCAN made most magnetic metals' net moments too large, a few by over half. A weak moment can be several times too large, and even a large one may not be real."], "caution": "Some of these results are doubtful; see the notes after them.", "values": {"magnetic_order": "ferromagnetic", "kind_of_order_is_decided_in_this_method": true, "net_moment_μB_per_formula_unit": 14.23, "magnetisation_T": 1.65, "site_moments_μB": {"Co1": 1.87, "Co2": 1.89}, "spin_polarisation_at_fermi_level_percent": -57, "list_of_orders": [{"order": "parallel spins", "energy_meV_per_magnetic_atom": 0}, {"order": "spins opposed in none of the Co2–Co2 pairs at 2.41 Å, half of the Co1–Co1 pairs at 2.44 Å and none of the Co1–Co2 pairs at 2.46 Å", "energy_meV_per_magnetic_atom": 190}, {"order": "spins opposed in all of the Co2–Co2 pairs at 2.41 Å, half of the Co1–Co1 pairs at 2.44 Å and none of the Co1–Co2 pairs at 2.46 Å", "energy_meV_per_magnetic_atom": 231}]}, "structure": {"cell": {"a": 7.517, "c": 3.553}, "sites": [["Co", "8h", 0.3284, 0.3284, 0], ["Co", "8i", 0.3391, 0, 0], ["Ge", "2a", 0, 0, 0]], "relaxed_in": "r²SCAN", "starting_structure": "a calculated one from the Alexandria database"}, "ground_state": {"method": "r²SCAN", "program": "dft", "energy_above_hull_meV_per_atom": 48}, "notes_on_the_results": {"notes": ["By their coarse meshes of k-points, the list's energies can be several meV off.", "The polarisation is averaged over about 0.1 eV, and is negative since it favours the minority spin.", "This is the lowest state found from 11 collinear starts. The list's distances and energies, per Co, are from rougher runs with fewer k-points, on the structure relaxed from parallel spins. With the two compared states relaxed and with the full k-points, the best other state of this shape lies 221 meV per Co higher. One opposed order ends in a cell of another shape, which differs from this one by a strain of up to 18%, and lies 164 meV per Co above this state. That isn't a coupling of the spins. An order that turns over less often, as with two layers up and two down, lies closer to parallel spins, at +165 meV per Co with the full k-points, but isn't counted as the best other state. The list leaves out further states, from +234 up."]}}